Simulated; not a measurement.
{"formula": "Nb5Pt4Au", "space_group": "P4/mmm", "property": "Mössbauer parameters", "of": {"nucleus": "197Au"}, "method": {"name": "r²SCAN", "program": "dft", "known_error": "Those of linear gold(I) were 11 to 38% too small, and those of square-planar gold(III) up to 1.9 mm/s off, most of all where the measured one is near zero."}, "notes": ["Spin–orbit coupling is left out, which can move the gradients at and beside Pt and Au. In our tests it moved some heavy elements' by next to nothing, and Bi's in Bi₂Se₃ by over half.", "The line was fitted to shifts from −1.47 to +2.45 mm/s, so one outside that range may be further off."], "structure": {"cell": {"a": 2.813, "c": 20.711}, "sites": [["Nb", "1a", 0, 0, 0], ["Nb", "2g", 0, 0, 0.1979], ["Nb", "2g", 0, 0, 0.3951], ["Pt", "2h", 0.5, 0.5, 0.0991], ["Pt", "2h", 0.5, 0.5, 0.297], ["Au", "1d", 0.5, 0.5, 0.5]], "relaxed_in": "r²SCAN", "starting_structure": "a calculated one from the Alexandria database"}, "values": {"sites": {"Au": {"isomer_shift_mm_per_s": null, "quadrupole_splitting_mm_per_s": -2.08, "Vzz_1e21_V_per_m2": -19.6, "asymmetry": 0, "Vzz_axis": "along c"}}}, "ground_state": {"method": "r²SCAN", "program": "dft", "energy_above_hull_meV_per_atom": 11, "magnetic_order": "none"}, "notes_on_the_results": {"notes": ["The parameters are for atoms at rest. Velocities are for the γ ray of 77.3 keV. The splitting has the sign of eQVzz, for the ground level's tabulated quadrupole moment Q of +547 mb (Stone, IAEA, INDC(NDS)-0833, 2021).", "At Au the isomer shift comes out as +3.53 mm/s.", "By Löwdin's projections in the DFT code, Au's d orbitals hold 9.53 electrons, and dxy + dx²−y² − (dxz + dyz)/2 − dz² is +0.06, with z along the axis of Vzz. These counts move charge from anions to cations, so they compare only between sites with like neighbours, and to about 0.03 electron. A positive imbalance makes Vzz more positive, but uneven p orbitals, which aren't counted, often outweigh it.", "The isomer shift is against a source in Pt, from the density at the nucleus by a straight line that is fitted to the measured shifts of 12 sites. It misses those by nearly a fifth of their range, so the shift isn't given as a value."]}, "run_times": {"this_property": ["r²SCAN single point with electric field gradients (10 atoms, 2,646 k-points): 1.7 min on 4 vCPUs (Intel Xeon).", "r²SCAN single point with electric field gradients on a coarser k-mesh as a check (10 atoms, 1,156 k-points): 66 s on 4 vCPUs (Intel Xeon).", "r²SCAN single point (10 atoms, 676 k-points): 35 s on 4 vCPUs (AMD EPYC).", "Together these used 14 vCPU-minutes."]}}